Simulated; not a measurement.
{"property": "hyperfine couplings of a paramagnetic defect, as ESR and ENDOR would see them", "host": "hexagonal La₂O₃", "formula": "La2O3", "defect": "Hf on a site of La next to an interstitial O", "symbol": "Hf_La–O_i", "charge": 2, "spin_S": "1/2", "method": "Every coupling is calculated by DFT, and not measured, in the plane-wave PAW program VASP 6.6.1 (a patched build), with the tensors as in Szász, Hornos, Marsman and Gali (Phys. Rev. B 88, 075202). Each is under its method's name: the screened hybrid HSE06; DD-PBE0, an unscreened hybrid with a share of 1/ε∞ = 0.225 of exact exchange (with ε∞ from r²SCAN in our DFT code); the meta-GGA r²SCAN; or the GGA PBEsol. With less exact exchange a trapped carrier tends to spread further. The cell has 120 sites, on r²SCAN's lattice from our DFT code, with the Γ point alone, a cutoff of 400 eV and the PAW files Hf_sv, La_GW and O. The starting structure and the spin came from an earlier search over sites, shapes and spins, in r²SCAN and HSE06 in our DFT code. HSE06 relaxed it at that spin, aiming at forces under 0.05 eV/Å. Each method was then made self-consistent at that one structure and spin, from HSE06's orbitals. The contact term includes VASP's perturbative term for the core's polarisation at O, which VASP finds with a GGA's potential in every method. It leaves out the frozen core's polarisation at Hf and La. No quadrupole coupling is given for Hf and La, as the field gradient there depends too much on the PAW file or on spin–orbit coupling. The calculation is scalar-relativistic, with no spin–orbit coupling, and so has no g shift and no orbital term. It has no vibrations either. Nuclear spins, moments and abundances are from EasySpin's table, after Stone (IAEA INDC(NDS)-0658 and 0650).", "lab_check": "For nuclei other than transition-metal guests' own, the method passed its check against 73 measured couplings of 45 centres: HSE06's median error in a coupling's size was 7%, with 65 within 30%. DD-PBE0's was 7%, r²SCAN's 10% and PBEsol's 19%. HSE06's median error in 16 measured quadrupole couplings' sizes was 8%, and 58 of 71 centres had the point group of their source's model. Signs weren't checked, and many of the measured values were read from abstracts or from others' tables. Another 8 measured centres have no finished calculation.", "known_error": "In tests in HSE06 on a few centres, the largest coupling of the atom with the most spin changed by up to 7% in a cell twice as large (5 centres, in SiC, AlN, Si₃N₄ and HfO₂), by up to 3% with a higher cutoff and finer grids (9 centres), and by under 1% when relaxed further (10). In the first two of those tests, weaker couplings changed by up to 11% and 6%. All of those were at the Γ point. For five more centres in smaller cells of InGaZnO₄, In₂O₃ and ZnO, three of them at a mean-value point, the higher cutoff and finer grids changed none by over 4%. In narrower gaps the spin reaches further, and the errors are larger: for Se⁺ in Si, in PBEsol, 512 sites on a mesh changed the nearest Si's coupling by about 20%, and a weaker one by over a factor of two. Each PAW file was tested on a few small radicals or free ions, against all-electron X2C in PySCF in the same functional, with the coupling's operator by our own code. Each isotope below has VASP's error in a for the worst test with s-like spin, and for the worst with pure p or d spin, whose a comes from polarisation alone, where there was such a test. Those errors are percentages of the all-electron HSE06 value, and a positive one lies on the side away from zero. With p or d spin, much of r²SCAN's and PBEsol's difference from HSE06 in a is this error in the core's treatment, so b and the atoms' spins compare the functionals more fairly. The field gradients weren't tested in that way. Quadrupole couplings of B, Zn, Ga, Ge and In may be somewhat off. Searching 61 defects again, with three times the random moves, found a lower state at 7 of their 183 stable charges (4%).", "definitions": "Couplings are for H = S·A·I, with the state's whole spin S, and include the sign of the isotope's magnetic moment. The isotropic part a is the contact term. The axial part b is half of the dipolar principal value of largest size, so an axial tensor has a + 2b along its axis and a − b across it. At g = 2, 28.0 MHz splits a line by 1 mT. Vzz is the electric field gradient's principal value of largest size, and η is |Vxx − Vyy|/|Vzz|. In the methods other than HSE06, b and Vzz are from the principal values whose axes lie nearest to HSE06's. An atom's spin is the net spin, in electrons, of all the space that is nearer to it than to any other atom, so a vacancy's is shared among its neighbours. The parts by angular momentum are those within its PAW sphere, which misses much of a diffuse orbital and can take in some of a neighbour's. Places are in Å from the defect's middle. They and the axes are in the Cartesian frame of the primitive cell below. A small v is a vacancy.", "structure_in_HSE06": {"in_words": "One Hf lies 0.35 Å from a 7-fold site of La, with 6 O at 2.05 to 2.27 Å. One O lies 0.88 Å from a 6-fold site of O, with 1 O at 1.44 Å, 1 Hf at 2.27 Å and 3 La at 2.46 to 3.14 Å. Those two atoms are 2.26 Å apart. Of the host's other atoms, these have drawn together: La–O from 3.68 to 3.03 Å. Of the host's other atoms, these have drawn apart: La–O from 2.45 to 3.43 Å.", "atoms_as_element_x_y_z_spin": ["O -0.74 0.60 -0.61 0.00", "Hf 0.74 -0.60 0.61 -0.01", "O -1.81 0.17 -1.47 0.00", "O -0.81 -1.90 0.29 0.26", "O 2.32 -1.86 1.04 0.00", "O 0.66 1.38 1.20 0.00", "O 0.48 -0.80 2.67 0.00", "O 2.15 0.11 -0.84 0.00", "La -1.39 2.70 0.49 0.00", "La 0.54 1.44 -2.63 0.00", "La -3.38 -0.82 0.33 0.00", "O -3.34 1.46 1.04 0.00", "O 0.57 -3.21 -1.23 0.72", "O 0.52 -0.82 -3.32 0.00", "La -1.44 -1.99 -2.67 -0.01", "O -1.45 2.58 -3.27 0.00", "O 0.54 3.72 -1.01 0.00", "La -3.50 1.50 -2.72 0.00", "La 0.58 1.47 3.57 0.00", "La 2.48 -1.94 3.51 0.00", "La 2.51 2.63 0.45 0.00", "La 4.44 -0.84 0.40 0.00"]}, "spin_on_all_atoms_by_element": {"HSE06": {"Hf": -0.01, "La": -0.01, "O": 1.02}, "DD-PBE0": {"Hf": -0.01, "La": -0.01, "O": 1.02}, "r²SCAN": {"Hf": -0.01, "La": -0.01, "O": 1.02}, "PBEsol": {"Hf": -0.01, "La": 0.0, "O": 1.01}}, "isotopes": {"¹⁷⁷Hf": {"I": "7/2", "γ/2π_MHz/T": 1.728, "Q_barn": 3.37, "natural_abundance_percent": 18.6, "tests_on_radicals": {"with pure d spin": "none", "with s-like spin": {"all_electron_a_in_HSE06_MHz": 511, "VASP's_error_percent": {"HSE06": 10, "r²SCAN": 10, "PBEsol": 12}}, "VASP's_error_in_b_in_HSE06_percent": -7}}, "¹⁷O": {"I": "5/2", "γ/2π_MHz/T": -5.774, "Q_barn": -0.0256, "natural_abundance_percent": 0.038, "tests_on_radicals": {"with s-like spin": {"all_electron_a_in_HSE06_MHz": -275, "VASP's_error_percent": {"HSE06": 3, "r²SCAN": 15, "PBEsol": 6}}, "with pure p spin": {"all_electron_a_in_HSE06_MHz": -58.8, "VASP's_error_percent": {"HSE06": 5, "r²SCAN": 69, "PBEsol": 19}}, "VASP's_error_in_b_in_HSE06_percent": 2}}, "¹³⁹La": {"I": "7/2", "γ/2π_MHz/T": 6.061, "Q_barn": 0.2, "natural_abundance_percent": 99.91, "tests_on_radicals": {"with pure d spin": "none", "with s-like spin": {"all_electron_a_in_HSE06_MHz": 2920, "VASP's_error_percent": {"HSE06": -8, "r²SCAN": -11, "PBEsol": -17}}, "VASP's_error_in_b_in_HSE06_percent": -2}}}, "about_the_shells": "No symmetry was imposed on the runs. The approximate point group has those of the crystal's operations that keep the nearby atoms within 0.07 Å (0.2 Å in a flexible network, if its bonds match), and the main spins and their couplings within 15%, in HSE06 or on a mesh if one was run. Spins and tensors are averaged over it, since the supercell and its k-point often have less symmetry than the defect. Where they split like nuclei by more than that, the group found is too low. A shell is the nuclei of one element that lie about as far from the defect's middle and whose principal values match within about 5% of the largest, by symmetry or by chance. Its values are their mean, and its place, neighbours and axis are those of one of them. Only the defect's own atoms, those with the most spin and the most strongly coupled are given, and none that lies nearly as close to the defect's image in the next cell. The values are for one frozen structure, whose spin can be gathered on fewer atoms than ESR finds. A real centre that hops or tunnels between like distortions shows their average, and one on another of the host's sites may differ.", "approximate_point_group": "C1", "shells": [{"nucleus": "¹⁷⁷Hf", "count": 1, "role": "the defect's own", "place_Å": "0.74 -0.60 0.61", "from_the_nearest_atom_with_the_most_spin_Å": 3.2, "neighbours": "6 O at 2.05 to 2.27 Å", "spin_on_each_atom": {"HSE06": -0.011, "DD-PBE0": -0.01, "r²SCAN": -0.01, "PBEsol": -0.008}, "spin_in_its_sphere_in_HSE06": {"d": -0.008}, "isotropic_a_MHz": {"HSE06": -10.4, "DD-PBE0": -10.2, "r²SCAN": -10.2, "PBEsol": -9.31}, "axial_b_MHz": {"HSE06": -0.38, "DD-PBE0": -0.36, "r²SCAN": -0.29, "PBEsol": -0.32}, "principal_values_in_HSE06_MHz": [-11.1, -10.2, -9.75], "axis_of_b_in_HSE06": "0.14 0.76 0.63"}, {"nucleus": "¹⁷O", "count": 1, "role": "the defect's own", "place_Å": "-0.74 0.60 -0.61", "from_the_nearest_atom_with_the_most_spin_Å": 4.08, "neighbours": "1 O at 1.44 Å, 1 Hf at 2.27 Å and 3 La at 2.46 to 3.14 Å", "spin_on_each_atom": {"HSE06": 0.002, "DD-PBE0": 0.003, "r²SCAN": 0.007, "PBEsol": 0.018}, "spin_in_its_sphere_in_HSE06": {"p": 0.003}, "isotropic_a_MHz": {"HSE06": -0.19, "DD-PBE0": -0.22, "r²SCAN": -0.88, "PBEsol": -0.91}, "core's_part_of_a_in_HSE06_MHz": 0.5, "axial_b_MHz": {"HSE06": -0.64, "DD-PBE0": -0.71, "r²SCAN": -1.45, "PBEsol": -3.27}, "principal_values_in_HSE06_MHz": [-1.47, 0.63, 0.26], "axis_of_b_in_HSE06": "-0.38 -0.59 0.71", "quadrupole_coupling_eQVzz/h_MHz": {"HSE06": -17.7, "DD-PBE0": -17.6, "r²SCAN": -17.5, "PBEsol": -16.5}, "η_in_HSE06": 0.03}, {"nucleus": "¹⁷O", "count": 1, "role": "the one with the most spin in HSE06", "place_Å": "0.57 -3.21 -1.23", "neighbours": "1 O at 2.43 Å and 5 La at 2.65 to 2.77 Å", "spin_on_each_atom": {"HSE06": 0.72, "DD-PBE0": 0.708, "r²SCAN": 0.657, "PBEsol": 0.555}, "spin_in_its_sphere_in_HSE06": {"s": 0.013, "p": 0.592}, "isotropic_a_MHz": {"HSE06": -59.6, "DD-PBE0": -57.0, "r²SCAN": -94.7, "PBEsol": -37.3}, "core's_part_of_a_in_HSE06_MHz": 93.9, "axial_b_MHz": {"HSE06": -107, "DD-PBE0": -106, "r²SCAN": -99.1, "PBEsol": -80.7}, "principal_values_in_HSE06_MHz": [-274, 48.3, 47.3], "axis_of_b_in_HSE06": "-0.45 0.60 0.66", "quadrupole_coupling_eQVzz/h_MHz": {"HSE06": -12.4, "DD-PBE0": -12.2, "r²SCAN": -11.1, "PBEsol": -8.73}, "η_in_HSE06": 0.04}, {"nucleus": "¹⁷O", "count": 1, "place_Å": "-0.81 -1.90 0.29", "from_the_nearest_atom_with_the_most_spin_Å": 2.43, "neighbours": "1 Hf at 2.05 Å and 3 La at 2.43 to 3.03 Å", "spin_on_each_atom": {"HSE06": 0.256, "DD-PBE0": 0.262, "r²SCAN": 0.279, "PBEsol": 0.3}, "spin_in_its_sphere_in_HSE06": {"s": 0.007, "p": 0.222}, "isotropic_a_MHz": {"HSE06": -43.5, "DD-PBE0": -41.9, "r²SCAN": -55.5, "PBEsol": -29.9}, "core's_part_of_a_in_HSE06_MHz": 35.9, "axial_b_MHz": {"HSE06": -41.2, "DD-PBE0": -42.1, "r²SCAN": -44.0, "PBEsol": -44.8}, "principal_values_in_HSE06_MHz": [-126, -2.85, -1.64], "axis_of_b_in_HSE06": "-0.57 0.49 0.65", "quadrupole_coupling_eQVzz/h_MHz": {"HSE06": -4.66, "DD-PBE0": -4.78, "r²SCAN": -4.94, "PBEsol": -5.12}, "η_in_HSE06": 0.31}, {"nucleus": "¹³⁹La", "count": 1, "place_Å": "0.52 -5.44 -2.66", "from_the_nearest_atom_with_the_most_spin_Å": 2.65, "neighbours": "7 O at 2.32 to 2.73 Å", "spin_on_each_atom": {"HSE06": 0.009, "DD-PBE0": 0.009, "r²SCAN": 0.009, "PBEsol": 0.01}, "spin_in_its_sphere_in_HSE06": {"s": 0.001, "p": 0.007, "d": -0.001, "f": 0.002}, "isotropic_a_MHz": {"HSE06": 11.3, "DD-PBE0": 10.3, "r²SCAN": 16.8, "PBEsol": -1.77}, "axial_b_MHz": {"HSE06": 18.8, "DD-PBE0": 18.8, "r²SCAN": 19.5, "PBEsol": 18.5}, "principal_values_in_HSE06_MHz": [48.9, -7.59, -7.44], "axis_of_b_in_HSE06": "0.00 0.85 0.53"}, {"nucleus": "¹³⁹La", "count": 1, "place_Å": "-1.41 -4.26 0.37", "from_the_nearest_atom_with_the_most_spin_Å": 2.75, "neighbours": "7 O at 2.35 to 2.75 Å", "spin_on_each_atom": {"HSE06": -0.009, "DD-PBE0": -0.009, "r²SCAN": -0.008, "PBEsol": -0.006}, "spin_in_its_sphere_in_HSE06": {"p": -0.001, "d": -0.004, "f": -0.001}, "isotropic_a_MHz": {"HSE06": -24.3, "DD-PBE0": -23.8, "r²SCAN": -25.4, "PBEsol": -20.2}, "axial_b_MHz": {"HSE06": -1.42, "DD-PBE0": -1.43, "r²SCAN": -1.45, "PBEsol": -1.14}, "principal_values_in_HSE06_MHz": [-27.1, -23.4, -22.3], "axis_of_b_in_HSE06": "0.74 0.41 -0.53"}, {"nucleus": "¹³⁹La", "count": 1, "place_Å": "-1.44 -1.99 -2.67", "from_the_nearest_atom_with_the_most_spin_Å": 2.77, "neighbours": "8 O at 2.34 to 3.03 Å", "spin_on_each_atom": {"HSE06": -0.006, "DD-PBE0": -0.006, "r²SCAN": -0.006, "PBEsol": -0.005}, "spin_in_its_sphere_in_HSE06": {"p": -0.001, "d": -0.002, "f": -0.001}, "isotropic_a_MHz": {"HSE06": -16.0, "DD-PBE0": -15.5, "r²SCAN": -15.8, "PBEsol": -12.3}, "axial_b_MHz": {"HSE06": -1.08, "DD-PBE0": -1.08, "r²SCAN": -1.15, "PBEsol": -0.81}, "principal_values_in_HSE06_MHz": [-18.2, -15.6, -14.3], "axis_of_b_in_HSE06": "0.56 -0.16 0.81"}, {"nucleus": "¹³⁹La", "count": 1, "place_Å": "-3.38 -0.82 0.33", "from_the_nearest_atom_with_the_most_spin_Å": 4.88, "neighbours": "8 O at 2.34 to 3.14 Å", "spin_on_each_atom": {"HSE06": 0.002, "DD-PBE0": 0.002, "r²SCAN": 0.003, "PBEsol": 0.004}, "spin_in_its_sphere_in_HSE06": {"p": 0.002}, "isotropic_a_MHz": {"HSE06": 5.83, "DD-PBE0": 6.23, "r²SCAN": 11.0, "PBEsol": 7.64}, "axial_b_MHz": {"HSE06": 4.32, "DD-PBE0": 4.55, "r²SCAN": 6.0, "PBEsol": 8.22}, "principal_values_in_HSE06_MHz": [14.5, 1.62, 1.42], "axis_of_b_in_HSE06": "0.95 -0.27 0.12"}], "agreement_between_methods": {"about": "Each is against HSE06. The overlap is 1 − Σ|s − s′|/Σ(|s| + |s′|) over all atoms, and is 1 where their spins are the same. The counts and the mean are over the shells above that have a principal value of 5 MHz or more in HSE06, and the mean is of the changes' sizes, in the principal value whose axis lies nearest to that of HSE06's largest. DD-PBE0 has nearly HSE06's share of exact exchange in this host, so their agreement is little test.", "DD-PBE0": {"overlap_of_the_atoms'_spins": 0.99, "shells_with_the_same_sign_of_a": "7 of 7", "same_strongest_shell": true, "mean_change_in_the_largest_principal_value_percent": 2}, "r²SCAN": {"overlap_of_the_atoms'_spins": 0.94, "shells_with_the_same_sign_of_a": "7 of 7", "same_strongest_shell": true, "mean_change_in_the_largest_principal_value_percent": 15}, "PBEsol": {"overlap_of_the_atoms'_spins": 0.84, "shells_with_the_same_sign_of_a": "6 of 7", "same_strongest_shell": true, "mean_change_in_the_largest_principal_value_percent": 25}}, "host_crystal": {"space_group": "P-3m1", "primitive_cell_Å": ["3.9352 0.0000 0.0000", "-1.9676 3.4080 0.0000", "0.0000 0.0000 6.1270"], "supercell_matrix": [[2, 4, 0], [2, -2, 0], [-1, -2, -2]], "nearest_image_Å": 13.6}, "run_times": ["a rough start in PBEsol or PBEsol+U, an HSE06 relaxation, and the couplings in HSE06 and then in the three other methods, in VASP (121 atoms): 14,479 s on 16 vCPUs (AMD EPYC)."]}